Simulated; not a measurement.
{"formula": "C12H18Mn3N4O18", "space_group": "P-1", "property": "orbital make-up of the electronic states", "method": {"name": "r²SCAN+U+rVV10 (U = 1.7 eV on Mn), with Löwdin's projections of the states", "program": "our DFT code", "known_error": "In our tests on eleven compounds of Cr to Ni, VASP's U, which acts on other orbitals than our DFT code's, gave the d states 1 to 9 points more of the valence edge, in one made the lowest empty state another band's, and moved the d states' centre up by up to 0.4 eV and the anion's p down by up to 0.6 in the five where those were compared, while another choice of orbitals often changes a share by 10 to 60% of itself."}, "notes": ["Our DFT code projects the states on free atoms' orbitals, made orthogonal by Löwdin's method, and our own script averages over energy, so counts and shares are approximate.", "A shell's centre is the mean energy of the middle 80% of its filled states, over all its element's atoms, and its marks are the means around their 10% and 90% points. Its count includes its share of the bonds, so a formally empty shell has one too.", "What a shell has below the lowest energy that is counted, as in the 2s bands of N, O and F, is left out, so its count can be short.", "Energies are from the valence-band top, and states are counted down to −12 eV. A shell may have gaps between its marks, so its centre is a mean and needn't be a level. Weight in a distant band can pull a mark far out, and the centre too.", "The U lowers the filled states of the shell that it acts on and raises the empty ones, so these figures depend on its size.", "The shares of the highest filled and the lowest empty state are means over any states that are degenerate with them. Those within 0.3 eV can differ, since a flatter band nearby can outweigh that state.", "The rest of the states lies in shells that aren't named, such as most elements' outer s, or in no orbital, as between the atoms. Most metals' empty p shells aren't projected on, so their neighbours' counts and shares take in part of that weight.", "The remaining notes are on the crystal's structure and ground state.", "In our tests on oxides of divalent Mn or Ni, the gap in r²SCAN with a U was mostly too narrow, by up to 1.8 eV.", "r²SCAN+U+rVV10 can choose the wrong magnetic order, or give one to a crystal that really has none."], "caution": "The crystal's structure or ground state is in some doubt; see the notes after the results.", "structure": {"cell": {"a": 7.04, "b": 9.218, "c": 9.324, "alpha": 111.84, "beta": 109.05, "gamma": 99.14}, "sites": [["N", "2i", 0.1083, 0.187, 0.267], ["N", "2i", 0.1066, 0.2727, 0.54], ["H", "2i", 0.2812, 0.6894, 0.276], ["H", "2i", 0.3191, 0.8472, 0.4427], ["H", "2i", 0.3182, 0.876, 0.9518], ["H", "2i", 0.3159, 0.5999, 0.4971], ["H", "2i", 0.3078, 0.9902, 0.6675], ["H", "2i", 0.4208, 0.0232, 0.1388], ["H", "2i", 0.4929, 0.2714, 0.9786], ["H", "2i", 0.5326, 1.057, 0.6779], ["H", "2i", 0.4614, 0.6267, 0.1141], ["Mn", "1a", 0, 0, 0], ["Mn", "2i", 0.0927, 0.2495, 0.7736], ["C", "2i", 0.0556, 0.1522, 0.3814], ["C", "2i", 0.1956, 0.3436, 0.306], ["C", "2i", 0.1972, 0.4283, 0.5776], ["C", "2i", 0.2214, 0.3727, 0.1629], ["C", "2i", 0.2462, 0.4723, 0.4637], ["C", "2i", 0.2362, 0.5567, 0.7526], ["O", "2i", 0.0505, 0.9937, 0.6638], ["O", "2i", 0.1228, 0.2509, 0.0153], ["O", "2i", 0.163, 0.5062, 0.8384], ["O", "2i", 0.2526, 0.7952, 0.3156], ["O", "2i", 0.3052, 0.979, 0.0257], ["O", "2i", 0.3385, 0.7027, 0.8001], ["O", "2i", 0.3328, 0.5107, 0.1978], ["O", "2i", 0.4264, 0.9559, 0.6493], ["O", "2i", 0.4339, 0.2807, 0.8734]], "relaxed_in": "r²SCAN+U+rVV10 (U = 1.7 eV on Mn)", "starting_structure": "a measured one from the Crystallography Open Database"}, "values": {"filled_shells": {"N 2p": {"electrons_per_atom": 3.4, "centre_eV": -4.93, "lower_mark_eV": -9.3, "upper_mark_eV": -1.8}, "H 1s": {"electrons_per_atom": 0.4, "centre_eV": -8.24, "lower_mark_eV": -9.5, "upper_mark_eV": -5.3}, "Mn 3d": {"electrons_per_atom": 5.2, "centre_eV": -2.36, "lower_mark_eV": -5.0, "upper_mark_eV": -0.4}, "C 2p": {"electrons_per_atom": 2.0, "centre_eV": -6.44, "lower_mark_eV": -9.5, "upper_mark_eV": -2.5}, "O 2p": {"electrons_per_atom": 4.9, "centre_eV": -4.92, "lower_mark_eV": -8.9, "upper_mark_eV": -2.1}}, "shares_within_0.3_eV_of_the_valence_band_top_percent": {"Mn 3d": 54, "N 2p": 18, "O 2p": 16, "C 2p": 2, "H 1s": 1, "the rest": 9}, "shares_within_0.3_eV_of_the_conduction_band_bottom_percent": {"C 2p": 48, "N 2p": 31, "O 2p": 16, "Mn 3d": 1, "H 1s": 1, "the rest": 3}, "shares_of_the_highest_filled_state_percent": {"Mn 3d": 53, "O 2p": 19, "N 2p": 17, "C 2p": 2, "the rest": 8}, "shares_of_the_lowest_empty_state_percent": {"C 2p": 48, "N 2p": 32, "O 2p": 16, "Mn 3d": 2, "the rest": 3}, "other_spins_edge_below_the_valence_band_top_eV": 0.3, "other_spins_edge_above_the_conduction_band_bottom_eV": 0.01, "top_and_bottom_have_opposite_spins": false}, "ground_state": {"method": "r²SCAN+U+rVV10", "program": "our DFT code", "energy_above_hull_meV_per_atom": 115, "magnetic_order": "ferrimagnetic", "kind_of_order_is_decided_in_this_method": false}, "notes_on_the_results": {"notes": ["The remaining notes are on the crystal's structure and ground state.", "Its volume ends 7% smaller and its cell's a ends 6% shorter than in the measured structure from which it began. The calculation leaves out thermal and zero-point expansion.", "The magnetic order is undecided, since the lowest states are too close to rank with confidence.", "The gap depends on the order: in r²SCAN+U+rVV10 and on the same k-points, another state, with opposed spins and no net moment, has a gap that is 0.09 eV wider."]}, "run_times": {"this_property": ["Our DFT code, r²SCAN+U+rVV10 single point with density of states (55 atoms, 48 k-points, 441-point k-mesh for the density of states, spin-polarised): 6.3 min on 16 vCPUs (AMD EPYC)."]}}